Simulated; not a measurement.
{"formula": "AgInP2Se6", "space_group": "P-31c", "property": "point defect", "of": {"defect": "F on Se's site"}, "method": {"name": "HSE06 supercell at one k-point, with the atoms held where r²SCAN+rVV10 left them after a search in PBEsol, and corrected for its size", "program": "VASP 6.6.1, with our DFT code for the band gap and the permittivities, and pydefect 0.10.1 for the correction"}, "notes": ["Charges from +3 to −1 were calculated, in a supercell of 60 atoms whose images lie 11.2 Å apart. There, at one mean-value k-point, away from Γ, VASP relaxed 15 defect structures with PBEsol, and then, with r²SCAN+rVV10, the best at each charge that the defect held. A relaxation stops, often at its first step in the second functional, once it is predicted to gain under 4 meV more in the first or 8 meV in the second, and that gain is counted. One that runs out of steps may have up to 50 meV left. The size correction (after Kumagai and Oba) uses a static permittivity of 6.7 to 16.1 by axis.", "Only the nearest neighbours are listed, so longer bonds may be left out.", "The remaining notes are on the crystal's structure and ground state.", "r²SCAN+rVV10 puts Cu's and Ag's filled d levels too high, so such a compound's gap is typically 0.6 to 1.1 eV too narrow, and can close."], "structure": {"cell": {"a": 6.492, "c": 13.416}, "sites": [["Ag", "2c", "1/3", "2/3", 0.25], ["In", "2a", 0, 0, 0.25], ["P", "4f", "1/3", "2/3", 0.6656], ["Se", "12i", 0.0159, 0.3373, 0.6183]], "relaxed_in": "r²SCAN+rVV10", "starting_structure": "a measured one from the Crystallography Open Database"}, "values": {"host_band_gap_eV": 1.45, "stable_charges": [1, -1], "transition_levels": [{"charges": "+1/-1", "above_valence_band_eV": 0.96, "below_conduction_band_eV": 0.49}]}, "ground_state": {"method": "r²SCAN+rVV10", "program": "our DFT code", "energy_above_hull_meV_per_atom": 0, "magnetic_order": "none"}, "notes_on_the_results": {"notes": ["VASP then ran HSE06 on four of the defect's structures and on the perfect cell, with the atoms held. Those are the states that were stable in r²SCAN or might become so, and the hybrid hasn't tested any other charge. The valence-band top is the perfect cell's highest level, moved by r²SCAN's step from its k-point to the true top, and the gap of 1.4 eV is HSE06's by our DFT code.", "As the Fermi level rises through the gap, the defect's charge goes from +1 to −1. (+1/−1) lies 0.96 eV above the valence-band top and 0.49 eV below the conduction-band bottom. It takes more than one electron at once (negative U), and there the charge 0 lies 0.47 eV higher by a hydrogen-like estimate.", "Counting from the valence-band top, the study from r²SCAN+rVV10's energies, in the same gap, has (+1/−1) at 0.80 eV.", "At a charge of +1, it has 1 P at 1.61 Å, where Se had 1 P at 2.19 Å, and lies 0.7 Å off the site. At a charge of −1, it has 1 In at 2.05 Å and 1 Ag at 2.49 Å, where Se had 1 P at 2.19 Å (of which 1 P is now 2.71 Å away), and lies 1.0 Å off the site."], "on_the_method": {"known_error": "Twenty donors' levels were 0.13 eV from measured ones on average, but the eight deeper than 0.1 eV were 0.3 off and the worst 1.2."}}, "run_times": {"this_property": ["Our DFT code, r²SCAN single point, 2 runs (20 atoms): 15 s (32 k-points) and 25 s (108 k-points) on 4 vCPUs (AMD EPYC).", "Our DFT code, r²SCAN single point with band energies, 5 runs (20 atoms, 75 k-points): from 8 s (bands at 15 k-points) to 16 s (bands at 55 k-points) on 16 vCPUs (AMD EPYC), summing to 51 s.", "Our DFT code, HSE06 single point with band energies (20 atoms, 48 k-points, bands at 2 k-points): 2.8 min on 32 vCPUs (AMD EPYC).", "Our DFT code, HSE06 single point (20 atoms, 48 k-points): 3.5 min on 16 vCPUs (AMD EPYC).", "Our DFT code, r²SCAN single point with band energies (20 atoms, 48 k-points, bands at 4 k-points): 24 s on 4 vCPUs (AMD EPYC).", "Our DFT code, r²SCAN DFPT Γ-point phonons, permittivity and Born charges with their ground state (20 atoms, 75 k-points, further k-points of its own for the field's response): 3.4 min on 16 vCPUs (AMD EPYC).", "pydefect, finite-size charge corrections, 25 runs: 2 to 4 s each on 4 vCPUs (AMD EPYC), summing to 58 s.", "Its runs, timed or not, include those on the perfect crystal, and the semilocal search for the defect's structures."]}}